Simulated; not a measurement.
{"formula": "GaCrS3", "space_group": "Pnma", "property": "effective masses", "method": {"name": "r²SCAN without spin–orbit coupling or phonons, as the bare bands' conductivity masses, averaged over each edge's carriers at 300 K", "program": "The DFT code and BoltzTraP2 26.3.1", "known_error": "We have no test on magnets or on bands as narrow as its electrons', whose masses depend strongly on the functional, and whose real carriers often hop as small polarons."}, "notes": ["A carrier's mass is the harmonic mean over directions.", "The distance to the next band is the least at one k-point, among the states within 0.1 eV of the edge.", "The moments are held in their order, which a real crystal may have lost at 300 K. Another order, even of nearly the same energy, can halve or double a heavy mass.", "Coordinates of k are in the reciprocal axes of the conventional cell.", "The remaining notes are on the crystal's structure and ground state.", "r²SCAN can choose the wrong magnetic order, or give one to a crystal that really has none."], "caution": "Some of these results are doubtful; see the notes after them.", "structure": {"cell": {"a": 9.783, "b": 3.586, "c": 11.881}, "sites": [["Ga", "4c", 0.2345, 0.25, 0.2042], ["Cr", "4c", 0.404, 0.25, 0.8903], ["S", "4c", 0.2615, 0.25, 0.3932], ["S", "4c", 0.4065, 0.25, 0.683], ["S", "4c", 0.4266, 0.25, 0.0953]], "relaxed_in": "r²SCAN", "starting_structure": "a calculated one from the Open Quantum Materials Database"}, "values": {"electron_mass_mₑ": 3.8, "electron_masses_by_direction_mₑ": {"along b": 2.5, "along a": 4.8, "along c": 5.1}, "electron_density_of_states_mass_mₑ": 8.3, "effective_density_of_conduction_states_at_300_K_per_cm3": 6e+20, "conduction_bottom_at": "near k = (0.5, 0.35, 0.5)", "distance_to_the_next_conduction_band_of_its_spin_eV": 0.0, "hole_mass_mₑ": 2.4, "hole_masses_by_direction_mₑ": {"along b": 0.98, "along a": 5.4, "along c": 19}, "hole_density_of_states_mass_mₑ": 5.3, "effective_density_of_valence_states_at_300_K_per_cm3": 3.1e+20, "valence_top_at": "near k = (0.5, 0.16, 0.1)", "distance_to_the_next_valence_band_of_its_spin_eV": 0.03}, "ground_state": {"method": "r²SCAN", "program": "dft", "energy_above_hull_meV_per_atom": 0, "magnetic_order": "antiferromagnetic"}, "notes_on_the_results": {"notes": ["HSE06 puts the valence top at Γ, so the holes' masses may differ from these.", "The remaining notes are on the crystal's structure and ground state.", "Without a U, the gap in r²SCAN of a compound with moments on an open d shell can be several times too narrow."]}, "run_times": {"this_property": ["r²SCAN single point with band energies, 6 runs (20 atoms, 96 k-points, spin-polarised): from 14 s (bands at 2 k-points) to 65 s (bands at 320 k-points) on 16 vCPUs (AMD EPYC), summing to 4.4 min.", "BoltzTraP2, band interpolation and Boltzmann transport (20 atoms, 22 bands, 544 irreducible k-points): 10 s on 4 vCPUs (AMD EPYC).", "Together these used 71 vCPU-minutes."]}}